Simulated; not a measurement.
{"material": "amorphous Ti₀.₈Be₀.₂O₁.₈ on 4H-SiC", "family": "amorphous insulators on GaN and silicon carbide", "design": {"channel": "4H-SiC", "host": "Ti", "guest": "Be", "share": 0.2, "nitrogen": 0}, "what": "one cell of amorphous Ti₀.₈Be₀.₂O₁.₈", "formula": "Be8Ti32O72", "method": "Quenched from the melt with the learned potential PET-MAD, which also gave the vibrations, and relaxed with its cell in r²SCAN (our DFT code). The gap with vibrations is from one snapshot, so its difference from the gap at rest is noisy. A gap is at Γ. It passes over one filled level for every 20 anions, and up to as many empty ones that are spread over fewer than ten atoms. Our DFT code is version 0.2.0, and VASP is version 6.6.1, in our patched build r10. PET-MAD gives forces in two ways, as the gradient of its energy and by a quicker direct prediction, which needn't agree with it. This cell was quenched with the gradient, and the glasses in the method's own check against measurements with the direct forces. The optical permittivity is from r²SCAN in VASP.", "check_against_measurements": {"summary": "Barriers for holes were compared with 18 photoemission values from three groups, mostly of simple oxides on GaN. A change of insulator within one group's values was 0.63 eV off, against 1.03 eV for predicting no change, but among the metal oxides alone it was hardly better than predicting no change. Barriers for electrons failed the same check (1.6 eV off, no better than no change), and oxynitrides, the interface's own dipole and the other properties are unchecked.", "properties": {"barrier for holes": {"bar": "missed, with an error in a change of 0.63 eV, where 0.5 was allowed and predicting no change gives 1.03", "least_change_taken_as_resolved": "0.65 eV"}}, "failed": {"barrier for electrons": "an error in a change of 1.63 eV, against a bar of 0.50 and 1.60 for predicting no change"}}, "known_limit": "Against 12 measured cases on GaN and SiC, ten of this method's conduction edges were within about 0.8 eV, as often high as low. MgO's was about 3 eV too low, and that of an oxide of Al and Ti 1.5 eV too high. So a change in the barrier for electrons between insulators was no better than predicting none.", "caveats": ["By our own rule, a cell is partly crystallised if its cations' strongest Bragg peak is over half a perfect crystal's. Glassy ones have 0.15 to 0.4 of it, and some lie between.", "The hybrid's gaps of these glasses can miss those of real films by about 2 eV either way. Silica's is 9.9 eV against a measured 8.9 (Afanas'ev and Stesmans, 2000), and MgO's barriers on GaN are 2.3 eV for holes and 0.1 for electrons, against a measured 1.2 and 2.8 (Supardan and colleagues, 2019)."], "quench_ps": 14.4, "partly_crystallised": false, "density_g_cm3": 3.251, "optical_permittivity_zz": 4.487, "gap_ev": {"r2scan": 3.371, "hse06": 4.55, "dielectric_dependent_pbe0": 5.054, "dielectric_dependent_pbe0_with_vibrations": 4.671}, "cations": {"Be": {"anions_around": 3.75, "median_bond_angstrom": 1.626}, "Ti": {"anions_around": 5.375, "median_bond_angstrom": 1.917}}, "largest_force_left_ev_angstrom": 0.035, "structure_from_learned_potential": {"lattice_angstrom": [[11.249, 0.0, 0.0], [0.0, 11.249, 0.0], [0.0, 0.0, 11.249]], "sites_fractional": [["Ti", 0.6253, 0.6544, 0.8339], ["Be", 0.2403, 0.3288, 0.8777], ["O", 0.3952, 0.8702, 0.0852], ["Ti", 0.5205, 0.5468, 0.2881], ["O", 0.3683, 0.9137, 0.6759], ["O", 0.1523, 0.5097, 0.114], ["Ti", 0.6455, 0.1772, 0.6318], ["Ti", 0.0089, 0.1497, 0.4242], ["Ti", 0.7963, 0.9659, 0.0574], ["O", 0.4537, 0.038, 0.4194], ["Ti", 0.9089, 0.7249, 0.9571], ["O", 0.2421, 0.2772, 0.0161], ["O", 0.5692, 0.2988, 0.7363], ["O", 0.5661, 0.3159, 0.0207], ["O", 0.2827, 0.3727, 0.254], ["O", 0.7931, 0.2321, 0.6689], ["O", 0.1694, 0.1789, 0.3989], ["O", 0.6205, 0.7902, 0.7309], ["O", 0.5399, 0.6957, 0.9762], ["Ti", 0.5428, 0.3858, 0.8784], ["O", 0.4933, 0.8043, 0.2932], ["O", 0.9929, 0.0745, 0.2941], ["O", 0.8504, 0.8806, 0.9379], ["Ti", 0.2723, 0.6149, 0.4981], ["O", 0.4353, 0.1174, 0.0383], ["Ti", 0.3924, 0.9691, 0.9551], ["O", 0.2801, 0.0845, 0.8828], ["O", 0.0742, 0.7484, 0.9954], ["O", 0.5276, 0.3877, 0.2944], ["O", 0.1336, 0.932, 0.694], ["O", 0.6799, 0.473, 0.8732], ["Ti", 0.7027, 0.2919, 0.3261], ["Ti", 0.2553, 0.5832, 0.2397], ["Ti", 0.5217, 0.9452, 0.7016], ["O", 0.1283, 0.9507, 0.1205], ["O", 0.2246, 0.7348, 0.2087], ["Ti", 0.3149, 0.5619, 0.7707], ["Ti", 0.1804, 0.0917, 0.7544], ["O", 0.9079, 0.2961, 0.9238], ["Be", 0.9904, 0.9836, 0.6709], ["Be", 0.4511, 0.2245, 0.7453], ["Ti", 0.7612, 0.5887, 0.4448], ["O", 0.7882, 0.6556, 0.8575], ["O", 0.8232, 0.4491, 0.0703], ["O", 0.4191, 0.5854, 0.1536], ["O", 0.5187, 0.9494, 0.8668], ["Be", 0.396, 0.3437, 0.3276], ["O", 0.6844, 0.0169, 0.6515], ["O", 0.7606, 0.2502, 0.1834], ["Ti", 0.5825, 0.1755, 0.0986], ["Be", 0.4218, 0.6088, 0.0069], ["O", 0.3868, 0.7042, 0.7466], ["O", 0.573, 0.5761, 0.6945], ["O", 0.0223, 0.2974, 0.169], ["Be", 0.3418, 0.1926, 0.9602], ["Ti", 0.4388, 0.8737, 0.4254], ["O", 0.4417, 0.5134, 0.8912], ["Ti", 0.5411, 0.7802, 0.1307], ["Ti", 0.1753, 0.3502, 0.1417], ["O", 0.1757, 0.6615, 0.7897], ["Ti", 0.2986, 0.1206, 0.4686], ["O", 0.8419, 0.6676, 0.3232], ["O", 0.1893, 0.7455, 0.5739], ["O", 0.3983, 0.2435, 0.4193], ["O", 0.3795, 0.2812, 0.8476], ["O", 0.8009, 0.9048, 0.4332], ["O", 0.4062, 0.7221, 0.5075], ["O", 0.2959, 0.5084, 0.6191], ["O", 0.9223, 0.0929, 0.0728], ["O", 0.5928, 0.591, 0.4419], ["Ti", 0.7853, 0.5619, 0.1779], ["Ti", 0.9824, 0.2565, 0.7726], ["O", 0.9054, 0.4121, 0.7418], ["O", 0.2627, 0.8678, 0.9004], ["O", 0.7448, 0.4572, 0.3132], ["O", 0.2129, 0.4627, 0.8707], ["O", 0.6277, 0.2178, 0.4744], ["Ti", 0.8923, 0.8294, 0.3273], ["O", 0.8941, 0.8844, 0.6637], ["Ti", 0.8732, 0.3363, 0.5678], ["Be", 0.0059, 0.0105, 0.1677], ["O", 0.6602, 0.8766, 0.1164], ["Ti", 0.2538, 0.8072, 0.7459], ["O", 0.5774, 0.1723, 0.2644], ["Ti", 0.8498, 0.4659, 0.8859], ["O", 0.6352, 0.6279, 0.1843], ["O", 0.1392, 0.2568, 0.8052], ["O", 0.1669, 0.5828, 0.3805], ["O", 0.9775, 0.5619, 0.9217], ["Ti", 0.2064, 0.8262, 0.0719], ["O", 0.8492, 0.4912, 0.5279], ["O", 0.5636, 0.8661, 0.5366], ["Ti", 0.5588, 0.6913, 0.5841], ["O", 0.2893, 0.657, 0.9906], ["O", 0.6898, 0.0885, 0.0205], ["O", 0.2597, 0.1423, 0.6263], ["O", 0.8542, 0.2579, 0.4171], ["Ti", 0.1286, 0.884, 0.5088], ["O", 0.0004, 0.0933, 0.7603], ["O", 0.3759, 0.5558, 0.367], ["Be", 0.5156, 0.1605, 0.3925], ["O", 0.8559, 0.686, 0.0971], ["O", 0.0368, 0.8225, 0.3915], ["Ti", 0.1476, 0.5936, 0.9516], ["O", 0.8958, 0.9065, 0.1842], ["O", 0.0138, 0.2724, 0.592], ["O", 0.7376, 0.7084, 0.5556], ["Ti", 0.8951, 0.2538, 0.0858], ["O", 0.0222, 0.0238, 0.5308], ["O", 0.2632, 0.9416, 0.4429], ["Ti", 0.7595, 0.8747, 0.5903], ["O", 0.4895, 0.1113, 0.6801]]}, "structure_after_r2scan": {"lattice_angstrom": [[11.075, 0.372, -0.129], [0.372, 11.72, -0.238], [-0.129, -0.238, 10.863]], "sites_fractional": [["Ti", 0.6162, 0.6432, 0.8377], ["Be", 0.2289, 0.3329, 0.8704], ["O", 0.3948, 0.8799, 0.0893], ["Ti", 0.5371, 0.54, 0.2923], ["O", 0.3788, 0.9068, 0.6896], ["O", 0.155, 0.5136, 0.1074], ["Ti", 0.6562, 0.1605, 0.6428], ["Ti", 0.0151, 0.164, 0.4152], ["Ti", 0.7972, 0.9637, 0.0418], ["O", 0.4578, 0.034, 0.4184], ["Ti", 0.9097, 0.7201, 0.9777], ["O", 0.2337, 0.2873, 0.0144], ["O", 0.5653, 0.2897, 0.734], ["O", 0.5558, 0.3145, 0.0217], ["O", 0.2896, 0.3761, 0.2617], ["O", 0.8072, 0.2198, 0.677], ["O", 0.1709, 0.1639, 0.3697], ["O", 0.5984, 0.7777, 0.7539], ["O", 0.528, 0.6895, 0.9829], ["Ti", 0.5396, 0.3814, 0.8763], ["O", 0.5019, 0.8137, 0.2903], ["O", 0.9629, 0.1162, 0.2581], ["O", 0.8466, 0.8598, 0.9251], ["Ti", 0.2637, 0.627, 0.4756], ["O", 0.4296, 0.1221, 0.0407], ["Ti", 0.3862, 0.9739, 0.9591], ["O", 0.2706, 0.0859, 0.8854], ["O", 0.0744, 0.7459, 0.0061], ["O", 0.5277, 0.3852, 0.3312], ["O", 0.1428, 0.9443, 0.6812], ["O", 0.6777, 0.4582, 0.8775], ["Ti", 0.6886, 0.2963, 0.3286], ["Ti", 0.2769, 0.5951, 0.2097], ["Ti", 0.5343, 0.9428, 0.7152], ["O", 0.1307, 0.9481, 0.1295], ["O", 0.2519, 0.7487, 0.2234], ["Ti", 0.3077, 0.5591, 0.7503], ["Ti", 0.1735, 0.1047, 0.7495], ["O", 0.8987, 0.2872, 0.958], ["Be", 0.9968, 0.9928, 0.6584], ["Be", 0.4491, 0.2182, 0.744], ["Ti", 0.7622, 0.6, 0.4738], ["O", 0.7782, 0.6385, 0.8885], ["O", 0.8353, 0.4764, 0.0767], ["O", 0.4409, 0.5466, 0.1431], ["O", 0.5251, 0.9517, 0.8853], ["Be", 0.398, 0.3378, 0.3423], ["O", 0.6972, 0.0001, 0.6592], ["O", 0.7549, 0.2613, 0.178], ["Ti", 0.5781, 0.1771, 0.0944], ["Be", 0.4268, 0.5993, 0.0068], ["O", 0.3873, 0.6921, 0.7188], ["O", 0.5868, 0.5739, 0.6855], ["O", 0.0252, 0.3108, 0.1841], ["Be", 0.333, 0.196, 0.9585], ["Ti", 0.4387, 0.8755, 0.4256], ["O", 0.441, 0.5162, 0.8753], ["Ti", 0.5501, 0.7901, 0.128], ["Ti", 0.1732, 0.3618, 0.1501], ["O", 0.1853, 0.6684, 0.7937], ["Ti", 0.3018, 0.1154, 0.4597], ["O", 0.8557, 0.6484, 0.3478], ["O", 0.1787, 0.7558, 0.5673], ["O", 0.3966, 0.2341, 0.4229], ["O", 0.3695, 0.2764, 0.8435], ["O", 0.7859, 0.8796, 0.3996], ["O", 0.3929, 0.7392, 0.4954], ["O", 0.2846, 0.5149, 0.5922], ["O", 0.9258, 0.0739, 0.0419], ["O", 0.5944, 0.6168, 0.4497], ["Ti", 0.7871, 0.5713, 0.2016], ["Ti", 0.9524, 0.2459, 0.8083], ["O", 0.907, 0.3938, 0.7595], ["O", 0.2621, 0.8649, 0.9008], ["O", 0.7211, 0.4683, 0.3106], ["O", 0.2132, 0.4658, 0.8538], ["O", 0.6273, 0.1945, 0.4874], ["Ti", 0.8918, 0.806, 0.2951], ["O", 0.9215, 0.8906, 0.622], ["Ti", 0.8743, 0.3346, 0.5776], ["Be", 0.0004, 0.0085, 0.1581], ["O", 0.6672, 0.8774, 0.1074], ["Ti", 0.2567, 0.8136, 0.737], ["O", 0.5794, 0.174, 0.2659], ["Ti", 0.843, 0.4735, 0.9074], ["O", 0.6376, 0.6433, 0.1931], ["O", 0.1214, 0.2579, 0.8057], ["O", 0.167, 0.5922, 0.3528], ["O", 0.9816, 0.5686, 0.9208], ["Ti", 0.2157, 0.8257, 0.0788], ["O", 0.8335, 0.4811, 0.5464], ["O", 0.5677, 0.8566, 0.5453], ["Ti", 0.5302, 0.7011, 0.6009], ["O", 0.29, 0.6518, 0.0191], ["O", 0.6854, 0.0863, 0.0127], ["O", 0.2624, 0.1415, 0.6206], ["O", 0.8303, 0.2671, 0.4203], ["Ti", 0.1231, 0.89, 0.4942], ["O", 0.9977, 0.0928, 0.758], ["O", 0.3851, 0.5734, 0.3557], ["Be", 0.5184, 0.1504, 0.3966], ["O", 0.8684, 0.7022, 0.1353], ["O", 0.0346, 0.8271, 0.3668], ["Ti", 0.1465, 0.5931, 0.9474], ["O", 0.8965, 0.9179, 0.1775], ["O", 0.022, 0.2782, 0.5492], ["O", 0.7649, 0.7163, 0.586], ["Ti", 0.9092, 0.2189, 0.1243], ["O", 0.023, 0.0393, 0.5091], ["O", 0.2626, 0.9426, 0.4393], ["Ti", 0.7739, 0.8718, 0.5665], ["O", 0.4996, 0.1016, 0.694]]}, "run_times": ["r²SCAN and HSE06 on the channel's crystal in our DFT code (8 atoms): 8 s on 16 vCPUs (Intel Xeon).", "melt and quench of the insulator on the channel with PET-MAD, 10 runs (278 atoms): 843 to 2,107 s each on 16 vCPUs (AMD EPYC, Intel Xeon).", "r²SCAN relaxation of the stack in our DFT code, 10 runs (374 atoms): 206 to 611 s each on 16 vCPUs (AMD EPYC, Intel Xeon).", "melt, quench and vibrations of the glass with PET-MAD, on its energy's gradient, 6 runs (112 atoms): 4,321 to 5,025 s each on 4 vCPUs (AMD EPYC).", "r²SCAN relaxation of the glass in our DFT code, 6 runs (112 atoms): 173 to 954 s each on 16 vCPUs (AMD EPYC, Intel Xeon).", "levels of the glass in our DFT code, once with HSE06 and twice with dielectric-dependent PBE0, 6 runs (112 atoms): 265 to 549 s each on 16 vCPUs (AMD EPYC)."]}